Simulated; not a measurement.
{"property": "capture of carriers at a defect's level", "host": "monoclinic HfO₂", "formula": "HfO2", "space_group": "P2_1/c", "defect": "Al on a site of Hf next to Ca on a site of Hf", "symbol": "Al_Hf–Ca_Hf", "level": "(0/-1)", "series": ["Capture at the levels of Al_Hf–Ca_Hf in monoclinic HfO₂", "Capture at the (0/-1) level of Al_Hf in monoclinic HfO₂, alone and with a neighbouring defect", "Capture at the (0/-1) level of Ca_Hf in monoclinic HfO₂, alone and with a neighbouring defect"], "method": "Every value is calculated by DFT, and not measured, in our plane-wave PAW DFT code. Each is under its method's name: the screened hybrid HSE06; DD-r²SCAN, which is r²SCAN with a share of 1/ε∞ = 0.22 of unscreened exact exchange; the middle-range hybrid HISS; or plain r²SCAN, whose gap is too narrow. The cell has 144 sites, on r²SCAN's lattice, with one mean-value k-point and smooth cutoffs centred on 510 eV (HSE06 and HISS) and 540 eV (DD-r²SCAN and r²SCAN). Each charge's start came from a search of many sites, shapes and spins in r²SCAN and HSE06, on an earlier build. HSE06 relaxed those starts. To find two states that a downhill path joins, one charge's structure is then given the other charge and relaxed. Each method relaxed both states at those spins, and followed each along the line through the minima, with closed shells kept unpolarised. Lower electronic states were searched for at both minima's structures, and not at the other points. The points take a looser SCF tolerance than the default, which moved a test's energy by under 0.2 meV. Where the carrier leaves its orbital on the defect, the difference of the two curves is extended as a straight line. Levels have Kumagai and Oba's correction (Phys. Rev. B 89, 195205), and count from that method's own band edges. The ions beyond the cell are added, as a second vibration that a point charge displaces, to the relaxation energies, Huang–Rhys factors, light, barriers and cross-sections. Cross-sections follow Alkauskas, Yan and Van de Walle (Phys. Rev. B 90, 075202), on each method's anharmonic curves. All take HSE06's electron–phonon coupling with the bands within 26 meV of the edge, uncorrected for the cell's charge, and a point charge's Sommerfeld factor at HSE06's harmonic mean mass. That analysis is by our own code. There is no spin–orbit coupling, dispersion term, vibrational entropy or narrowing of the gap by vibrations.", "lab_check": {"result": "This kind missed most of the marks that were set before it was compared with measurements. Only its levels passed. The figures are HSE06's, mostly for Si, Ge and GaN, and no gate oxide or silicon nitride was checked.", "levels": "Passed in HSE06 and DD-r²SCAN, and missed in the other two. 55 of 57 were found, and missed by 0.13 eV on average (10% of the gap), and by up to 0.67. DD-r²SCAN's missed by 0.13, HISS's by 0.18 and r²SCAN's by 0.28. Differences within a host missed by 0.14 eV, which is 90% of their mean size, though those over 0.2 eV had the right sign in 93% of pairs. The only three in oxides (Ga₂O₃ and ZnO) were all about 0.4 eV too shallow (34 to 71% of their depth). HSE06's gaps of GaN and AlN are 8% too narrow, and the other hybrids' 5 to 16% too wide. Oxides' gaps may be further off.", "relaxation_energies": "Missed. 20 were too large by 0.17 eV on average (53% of the measured mean), as an offset and not a factor, and the other hybrids' were larger still. In GaN about 0.07 eV of that comes from how the measured ones are defined. Changes within a host were good to 28%, and those over 0.1 eV had the right sign in 96% of pairs. Ten phonon energies were 37% too low, largely as they leave out the ions beyond the cell.", "light": "Missed. All 16 energies were too low, by 0.45 eV on average (17%; DD-r²SCAN's missed by 12% and HISS's by 11%) and by up to 1.3 in ZnO, though changes over 0.2 eV within a host all had the right sign. Ten widths in GaN were within 11% on average, but their order was unreliable.", "cross_sections": "Missed badly. 30 of 44 got a value. The 16 that release under three times their relaxation energy were off by a median factor of 10, and by up to 10⁵. The other 14 were off by a median factor of about 6,000, and by up to 10¹⁰ or more, nearly all too low, as were all 7 at attractive centres.", "barriers": "Missed. The cross-sections' own had a value for only 11, which missed by 0.02 eV on average, or as much as their size. Of the 16 classical barriers on the curves, 8 were under 0.1 eV, and the rest were 0.12 to 2.3 eV. So a high barrier or a small cross-section here doesn't show that the real capture is slow."}, "known_error": "A random sample, of 69 levels of 25 defects, was repeated in HSE06 in a cell about twice as large, at one k-point. In gaps over 2 eV the levels moved by 0.3% of the gap on average, the relaxation energies by 1.5% of their mean and the barriers by 5% of theirs. In narrower gaps those were 1.3%, 7% and 27%, the last mostly in a few cases. Cross-sections typically moved under twofold, but at worst by over 10⁵ (in Ge). By the later, fuller set of those repeats, about one in nine distances between the minima, and one in seven Huang–Rhys factors, moved by 10% or more. Searching 26 crossings in all coordinates changed their barriers by about 20% of their mean, and lowered 5 by over 0.1 eV. In a small cell, VASP's HSE06 repeated 172 sums of the two relaxation energies to 0.3% of their mean in the wider gaps, and to 0.5% in the narrower. In one more it ended in another electronic state, and was 55% higher. A barrier that rests on an extended curve is rough. Searching 61 defects again, with three times the random moves, found a lower state at 7 of their 183 stable charges (4%).", "definitions": "Q is the mass-weighted distance along the straight line from the higher charge's minimum (x = 0) to the lower's (x = 1). A charge's relaxation energy is its energy at the other's structure above its own minimum. Its phonon energy is from the cell's curvature along Q about that minimum, and its Huang–Rhys factor counts the phonons in its relaxation. A barrier on the curves is the least classical energy at which the two states meet, with the carrier at its band's edge. Tunnelling or a crossing off the line can make a real activation energy far lower, and a repulsive centre's field adds to it. Marcus's is (released − λ)²/4λ, for the mean relaxation energy λ, where the two are within twofold. A capture is inverted if it releases more than the final charge's relaxation energy. Light's energies are vertical ones, between the level and that band's edge. They're given where they lie in the gap and both charges keep the carrier on the defect, and don't show that it glows. A width is at half height, for a Gaussian. It takes one vibration along the line for all those in the cell, and so is narrower than they would give wherever soft and stiff ones both take part. A cross-section is for direct capture by many phonons alone, into one final structure, and is the coefficient over √(3kT/m), with the density-of-states mass. It leaves out capture through excited or hydrogen-like states, other vibrations, Auger capture and light, so a real one can be far larger. The carrier is taken to be in its band, though many oxides trap holes by themselves. A host's atom between the sites, with an empty site beside it, has sometimes just swung aside by about 1 Å, with its bonds whole. A small v is a vacancy.", "notes_with_values_in_HSE06_unless_they_name_another_method": ["In this host HSE06 traps a hole with no defect, about 0.11 eV from its band's edge. So a defect binds one only by as much as its level is deeper than that.", "Some of these results are doubtful; see the notes after them."], "band_gap_eV": {"HSE06": 5.72, "DD-r²SCAN": 6.58, "HISS": 6.58, "r²SCAN": 4.59}, "level_above_valence_band_eV": {"HSE06": 0.7, "DD-r²SCAN": 1.19, "HISS": 1.24, "r²SCAN": 0.06}, "distance_between_the_minima_u½Å": {"HSE06": 3.17, "DD-r²SCAN": 3.25, "HISS": 3.28, "r²SCAN": 2.59}, "longest_move_of_an_atom_Å": {"HSE06": 0.24, "DD-r²SCAN": 0.22, "HISS": 0.21, "r²SCAN": 0.2}, "part_of_each_relaxation_energy_from_ions_beyond_the_cell_eV": 0.28, "states": [{"charge": 0, "net_spin_μB": 1, "structure_in_HSE06": "One O lies between the sites, with 1 O at 1.46 Å, 1 Al at 1.89 Å and 2 Hf at 2.20 to 2.84 Å. One Al lies 0.47 Å from a 7-fold site of Hf, with 5 O at 1.79 to 1.98 Å. One Ca lies on a 7-fold site of Hf, with 6 O at 2.20 to 2.36 Å.", "relaxation_is_a_rough_one_from_an_extended_curve_in": "HSE06, DD-r²SCAN and r²SCAN", "relaxation_energy_eV": {"HSE06": 1.02, "DD-r²SCAN": 1.26, "HISS": 1.39, "r²SCAN": 0.73}, "phonon_energy_meV": {"HSE06": 28, "DD-r²SCAN": 29, "HISS": 30, "r²SCAN": 19}, "Huang_Rhys_factor": {"HSE06": 29.0, "DD-r²SCAN": 37.0, "HISS": 40.0, "r²SCAN": 27.0}}, {"charge": -1, "net_spin_μB": 0, "structure_in_HSE06": "One O lies between the sites, with 1 O at 1.46 Å, 1 Al at 1.89 Å and 2 Hf at 2.21 to 2.84 Å. One Al lies 0.47 Å from a 7-fold site of Hf, with 5 O at 1.79 to 1.99 Å. One Ca lies on a 7-fold site of Hf, with 6 O at 2.18 to 2.37 Å.", "relaxation_energy_eV": {"HSE06": 1.39, "DD-r²SCAN": 1.45, "HISS": 1.52, "r²SCAN": 1.0}, "phonon_energy_meV": {"HSE06": 31, "DD-r²SCAN": 31, "HISS": 32, "r²SCAN": 30}, "Huang_Rhys_factor": {"HSE06": 39.0, "DD-r²SCAN": 41.0, "HISS": 42.0, "r²SCAN": 27.0}}], "electron_capture": {"reaction": "Al_Hf–Ca_Hf(0) + e⁻ → Al_Hf–Ca_Hf(-1)", "centre": "neutral", "energy_released_eV": {"HSE06": 5.02, "DD-r²SCAN": 5.39, "HISS": 5.33, "r²SCAN": 4.53}, "barrier_rests_on_an_extended_curve_in": "r²SCAN", "barrier_on_the_curves_eV": {"DD-r²SCAN": "over 2.5", "HISS": "over 2.5"}, "Marcus's_barrier_eV": {"HSE06": "over 2.5", "DD-r²SCAN": "over 2.5", "HISS": "over 2.5", "r²SCAN": "over 2.5"}, "emitted_light_eV": {"HSE06": 3.63, "DD-r²SCAN": 3.94, "HISS": 3.81, "r²SCAN": 3.53}, "its_width_at_0_K_eV": {"HSE06": 0.57, "DD-r²SCAN": 0.57, "HISS": 0.58, "r²SCAN": 0.56}, "doubts_on_the_cross_section": "In HSE06 the capture releases over three times its relaxation energy, where one vibration gives far too little, and other routes usually take over. The coupling along the line is very weak, as it is where symmetry forbids it, so other vibrations, or a band just past the edge, may carry the capture.", "direct_multiphonon_cross_section_at_300_K_cm²": {"HSE06": "under 1e-24", "DD-r²SCAN": "under 1e-24", "HISS": "under 1e-24", "r²SCAN": "under 1e-24"}, "in_HSE06": {"coupling_eV_per_u½Å": 0.0037, "coupling_taken_at": "Al_Hf–Ca_Hf(0)", "Sommerfeld_factor_at_300_K": 1.0}}, "hole_capture": {"reaction": "Al_Hf–Ca_Hf(-1) + h⁺ → Al_Hf–Ca_Hf(0)", "centre": "attractive", "energy_released_eV": {"HSE06": 0.7, "DD-r²SCAN": 1.19, "HISS": 1.24, "r²SCAN": 0.06}, "barrier_rests_on_an_extended_curve_in": "HSE06, DD-r²SCAN, HISS and r²SCAN", "barrier_on_the_curves_eV": {"HSE06": 0.04, "DD-r²SCAN": 0.0, "HISS": 0.01}, "Marcus's_barrier_eV": {"HSE06": 0.05, "DD-r²SCAN": 0.01, "HISS": 0.01, "r²SCAN": 0.19}, "absorbed_light_that_frees_the_carrier_eV": {"HSE06": 2.09, "DD-r²SCAN": 2.64, "HISS": 2.76, "r²SCAN": 1.05}, "doubts_on_the_cross_section": "A value over 1.4e-14 cm² passes what s-wave scattering allows at 300 K, so it only shows that the capture is very fast.", "direct_multiphonon_cross_section_at_300_K_cm²": {"HSE06": 3.4e-13, "DD-r²SCAN": 1e-12, "HISS": 7.5e-13, "r²SCAN": 1.6e-15}, "its_range_among_the_hybrids_in_decades": 0.5, "in_HSE06": {"coupling_eV_per_u½Å": 0.043, "coupling_taken_at": "Al_Hf–Ca_Hf(0)", "Sommerfeld_factor_at_300_K": 15.0, "coefficient_at_300_K_cm³_per_s": 2.3e-06, "cross_section_cm²": {"150 K": 5.9e-13, "450 K": 2.5e-13}, "its_activation_energy_near_300_K_eV": -0.02}}, "agreement_between_methods": {"the_level_lies": {"in the gap's lower half": "HSE06, DD-r²SCAN, HISS and r²SCAN"}, "the_lower_barrier_on_the_curves_is": {"the hole's": "HSE06, DD-r²SCAN, HISS and r²SCAN"}, "the_electron's_capture_is": {"inverted": "HSE06, DD-r²SCAN, HISS and r²SCAN"}, "the_hole's_capture_is": {"not inverted": "HSE06, DD-r²SCAN, HISS and r²SCAN"}, "range_of_λ_among_the_hybrids_as_percent_of_its_mean": 19}, "atoms_in_HSE06": {"orbital_that_takes_the_carrier": "By Löwdin's projections at x = 0.5 and one k-point, which can make like atoms differ, it has 62% on O8 (mostly p), 10% on O12 (mostly p) and 5% on O14 (mostly p), and 6% on the half of the atoms that is furthest from the defect.", "columns": "atom | place at x = 0, in Å from the defect's middle | move to x = 1, in Å | moments at x = 0 and 1, in μB | Bader charges likewise", "nearest_atoms": ["O1 | -0.95 -0.06 -0.46 | 0.00 -0.01 -0.01 | 0.00 0.00 | -0.80 -0.81", "Al1 | -1.01 -1.57 0.68 | -0.01 0.01 0.01 | 0.00 0.00 | 2.58 2.58", "Ca1 | 1.87 1.29 0.03 | -0.06 0.06 0.02 | 0.01 0.00 | 1.60 1.60", "O2 | -2.19 0.00 -1.22 | 0.00 -0.01 0.01 | 0.00 0.00 | -0.77 -0.78", "O3 | 0.64 -2.25 0.70 | -0.01 0.00 0.00 | 0.00 0.00 | -1.49 -1.49", "O4 | -2.11 -2.69 1.65 | 0.00 -0.01 0.00 | 0.00 0.00 | -1.51 -1.51", "O5 | -0.36 -0.53 2.15 | 0.00 0.00 0.01 | 0.00 0.00 | -1.46 -1.46", "O6 | -1.75 -2.55 -0.88 | -0.01 -0.01 0.00 | 0.00 0.00 | -1.48 -1.48", "O7 | 2.56 -0.17 1.52 | -0.02 0.02 0.00 | 0.00 0.00 | -1.41 -1.41", "Hf1 | -0.63 1.09 -2.30 | 0.00 -0.01 -0.01 | 0.00 0.00 | 2.74 2.73", "O8 | 0.45 2.81 0.87 | 0.13 0.18 -0.08 | 0.76 0.00 | -0.86 -1.36", "O9 | 0.97 2.14 -1.85 | 0.05 -0.07 -0.11 | 0.03 0.00 | -1.35 -1.36", "O10 | 3.00 -0.23 -1.23 | -0.02 0.01 0.01 | 0.00 0.00 | -1.40 -1.40", "O11 | 3.46 2.59 -1.04 | 0.00 0.01 0.00 | 0.00 0.00 | -1.41 -1.41", "Hf2 | 1.42 3.62 2.67 | -0.06 -0.05 -0.07 | 0.00 0.00 | 2.77 2.76", "O12 | 0.21 2.06 3.25 | -0.01 -0.03 0.09 | 0.11 0.00 | -1.31 -1.37", "Hf3 | -1.19 4.08 0.46 | 0.13 -0.06 0.01 | 0.01 0.00 | 2.75 2.75", "O13 | 2.05 5.08 4.05 | -0.01 -0.01 -0.01 | 0.00 0.00 | -1.41 -1.42", "O14 | 0.13 5.42 -0.29 | -0.05 0.13 0.03 | 0.03 0.00 | -1.35 -1.36", "Hf4 | 0.95 1.40 5.22 | -0.01 0.01 0.00 | 0.01 0.00 | 2.77 2.77", "O15 | -2.24 5.08 -1.18 | 0.01 -0.02 -0.01 | 0.00 0.00 | -1.41 -1.41", "O16 | -2.68 5.16 1.44 | 0.02 -0.01 0.01 | 0.00 0.00 | -1.40 -1.41"]}, "curves_in_HSE06": {"columns": "x | Q in u½Å | the cell's energy in eV above its own minimum, of Al_Hf–Ca_Hf(0) | of Al_Hf–Ca_Hf(-1). Brackets mark a point that the curve leaves out, as one charge's electrons are changing their state there or before it, and a dash one that wasn't obtained.", "points": ["-1.60 | -5.08 | 2.597 | 6.994", "-1.18 | -3.73 | 1.399 | 4.999", "-0.78 | -2.46 | 0.603 | 3.384", "-0.39 | -1.23 | 0.150 | 2.105", "0.00 | 0.00 | 0.000 | 1.108", "0.25 | 0.79 | 0.059 | 0.629", "0.50 | 1.59 | 0.224 | 0.282", "0.75 | 2.38 | 0.451 | 0.071", "1.00 | 3.17 | (0.571) | 0.000", "1.35 | 4.29 | (0.709) | 0.142", "1.72 | 5.46 | (1.141) | 0.602", "2.10 | 6.65 | (1.907) | 1.399", "2.50 | 7.91 | (3.069) | 2.597"]}, "host_crystal": {"primitive_cell_Å": ["5.1136 0.0000 -0.0068", "0.0000 5.1816 0.0000", "-0.8647 0.0000 5.2237"], "supercell_matrix": [[-1, 2, -1], [1, 2, 1], [2, -1, -1]], "nearest_image_Å": 12.4, "means_over_directions_in_r²SCAN": {"optical_permittivity": 4.55, "static_permittivity": 17.6, "mean_longitudinal_optical_phonon_meV": 83}, "masses_of_one_band_and_valley_in_HSE06": {"electron": {"density_of_states": 1.6, "harmonic_mean": 1.3}, "hole": {"density_of_states": 3.1, "harmonic_mean": 2.7}}}, "notes_on_the_results": {"notes_with_values_in_HSE06_unless_they_name_another_method": ["The search for starts, in HSE06 or r²SCAN, met a state well under its own lowest Al_Hf–Ca_Hf(0), at this charge or another, in which the host had rearranged further or another defect had formed. That state wasn't taken as a start.", "In HISS the carrier changes its orbital on the defect between the minima. The curves keep to one orbital, so barriers beyond that change are less sure."]}, "run_times": ["HSE06 relaxation and search for lower electronic states in our DFT code, 3 runs (144 atoms): 31 to 37 s each on one H100.", "HSE06 in our DFT code: both charges' relaxations, the points of both curves, and the searches for lower electronic states (144 atoms): 261 s on one H100.", "HSE06 relaxation of the perfect supercell, and band edges in the primitive cell, in our DFT code (144 atoms): 19 s on one H200.", "HSE06 electron–phonon couplings with the band edges in our DFT code (144 atoms): 126 s on one H100.", "DD-r²SCAN in our DFT code: both charges' relaxations, the points of both curves, and the searches for lower electronic states (144 atoms): 369 s on one H100.", "DD-r²SCAN relaxation of the perfect supercell, and band edges in the primitive cell, in our DFT code (144 atoms): 17 s on one H200.", "HISS in our DFT code: both charges' relaxations, the points of both curves, and the searches for lower electronic states (144 atoms): 312 s on one H100.", "HISS relaxation of the perfect supercell, and band edges in the primitive cell, in our DFT code (144 atoms): 49 s on one H200.", "r²SCAN in our DFT code: both charges' relaxations, the points of both curves, and the searches for lower electronic states (144 atoms): 1,801 s on 32 vCPUs (AMD EPYC 9755).", "r²SCAN relaxation of the perfect supercell, and band edges in the primitive cell, in our DFT code (144 atoms): 20 s on 32 vCPUs (AMD EPYC)."]}